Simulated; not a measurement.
{"formula": "Cr2SeS3", "space_group": "P3m1", "property": "electronic permittivity and Born charges", "method": {"name": "HSE06 perturbation theory, with the ions held, on the structure from r²SCAN+rVV10, in its magnetic order and averaged over that order's domains", "program": "dft", "known_error": "In our tests of HSE06 on 15 magnetic insulators, beside four in which it gave no value or didn't finish, the electronic permittivity was typically 6% from the measured one, and no crystal's mean error was much over 10%, except in two compounds of Eu, whose values were 20 and 51% too high, but no tested crystal was made of layers or chains."}, "notes": ["The indices and the reflectance, at normal incidence, hold well below the gap and above the vibrations, and the polarisability is by Clausius and Mossotti's relation. A single permittivity is a mean over directions, and the single index and the reflectance follow from the mean electronic permittivity. The principal indices are listed lowest first, and the birefringence is their spread.", "Tensors have x along a and y in the plane of a and b, and a Born tensor is that of the atom at its site's listed position, with a row for each direction of the field. An element's sites are numbered in the structure's order.", "The structure's stability wasn't tested in HSE06.", "The remaining notes are on the crystal's structure and ground state.", "Without a U, the gap in r²SCAN+rVV10 of a compound with moments on an open d shell can be several times too narrow.", "r²SCAN+rVV10 can choose the wrong magnetic order, or give one to a crystal that really has none."], "caution": "Some of these results are doubtful; see the notes after them.", "structure": {"cell": {"a": 3.165, "c": 12.323}, "sites": [["Cr", "1a", 0, 0, 0], ["Cr", "1a", 0, 0, 0.4839], ["Se", "1b", "1/3", "2/3", 0.6163], ["S", "1b", "1/3", "2/3", 0.3693], ["S", "1c", "2/3", "1/3", 0.117], ["S", "1c", "2/3", "1/3", 0.883]], "relaxed_in": "r²SCAN+rVV10", "starting_structure": "a calculated one from the Open Quantum Materials Database"}, "values": {"electronic_permittivity": 21.2, "refractive_index": 4.6, "principal_refractive_indices": [2.528, 5.349, 5.349], "birefringence": 2.82, "reflectance_below_the_gap": 0.414, "electronic_polarisability_Å3_per_formula_unit": 22.2, "electronic_permittivity_tensor": [[28.6, 0, 0], [0, 28.6, 0], [0, 0, 6.39]], "born_charges_e": [{"site": "Cr1", "mean": -0.24, "tensor": [[-0.24, 0, 0], [0, -0.24, 0], [0, 0, -0.23]]}, {"site": "Cr2", "mean": -1.61, "tensor": [[-2.26, 0, 0], [0, -2.26, 0], [0, 0, -0.31]]}, {"site": "Se", "mean": 1.1, "tensor": [[1.51, 0, 0], [0, 1.51, 0], [0, 0, 0.27]]}, {"site": "S1", "mean": 0.5, "tensor": [[0.76, 0, 0], [0, 0.76, 0], [0, 0, -0.03]]}, {"site": "S2", "mean": 0.16, "tensor": [[0.13, 0, 0], [0, 0.13, 0], [0, 0, 0.23]]}, {"site": "S3", "mean": 0.09, "tensor": [[0.1, 0, 0], [0, 0.1, 0], [0, 0, 0.07]]}]}, "ground_state": {"method": "r²SCAN+rVV10", "program": "dft", "energy_above_hull_meV_per_atom": 227, "magnetic_order": "antiferromagnetic"}, "notes_on_the_results": {"notes": ["Those differ slightly, which adds to the error of any difference between the runs, and can by itself fail a check.", "The field's first k-mesh was too coarse, so HSE06's response is from a finer one.", "Where the gap without exact exchange is narrow or closed, as it is here, HSE06's electronic permittivity can be far off.", "The remaining notes are on the crystal's structure and ground state.", "A non-collinear magnetic order, of which none was calculated, is likely to be lower.", "In its magnetic order, a distortion strains the crystal by up to 0.5%, which is averaged out in the structure that is given."]}, "run_times": {"this_property": ["HSE06 single point (24 atoms, 24 k-points, spin-polarised): 1.9 min on 16 vCPUs (AMD EPYC).", "HSE06 DFPT permittivity and Born charges with their ground state (24 atoms, 24 k-points, spin-polarised): 2.6 h on 32 vCPUs (AMD EPYC).", "PBEsol+U single point, 14 runs (24 atoms, spin-polarised): from 14 s (18 k-points, light settings) to 71 s (24 k-points) on 4 vCPUs, summing to 9.6 min.", "PBEsol+U single point (24 atoms, 100 k-points, spin-polarised): 37 s on 16 vCPUs (AMD EPYC).", "PBEsol+U search for the lowest filling of the orbitals, 2 runs (24 atoms, 8 k-points, spin-polarised, light settings): 24 to 40 s each on 4 vCPUs (AMD EPYC).", "PBEsol+U single point with band energies, 3 runs (24 atoms, 100 k-points, spin-polarised): from 48 s (bands at 64 k-points) to 83 s (bands at 115 k-points) on 16 vCPUs (AMD EPYC), summing to 3.1 min.", "HSE06 DFPT permittivity and Born charges with their ground state (24 atoms, 90 k-points, further k-points of its own for the field's response, spin-polarised): 71 min on 32 vCPUs (AMD EPYC).", "Together these used 124 vCPU-hours."]}}